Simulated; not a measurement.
{"material": "amorphous Hf₀.₉B₀.₁O₁.₉₅ on monolayer MoS₂", "family": "amorphous insulators on monolayer channels", "design": {"channel": "MoS2", "host": "Hf", "guest": "B", "share": 0.1, "nitrogen": 0}, "what": "one periodic stack of amorphous Hf₀.₉B₀.₁O₁.₉₅ and monolayer MoS₂, with two interfaces", "formula": "Hf34Mo12B4H8O78S24", "method": "A stack is periodic, with one perfect trigonal prismatic sheet of 12 formula units between the two faces of a film of the insulator. The film was melted and quenched alone by the learned potential PET-MAD, with every mass set to 25 u, and four hydrogens on each face, which extra anions balance (two H₂O in an oxide). Restraints kept it within 21 Å, the anions apart, and each hydrogen on an anion near its face. That potential, with D3's dispersion, laid the sheet on the film and set the stack's height. Then r²SCAN+rVV10 relaxed its atoms for up to about eight steps at Γ, and r²SCAN at one other k-point lined up the sheet and the film's middle by the potentials at their atoms. The insulator's edges are medians over 6 cells of the glass alone, which PET-MAD quenched and r²SCAN relaxed. They are from PBE0 with 1/ε∞ of exact exchange, in one snapshot of PET-MAD's zero-point and 300 K vibrations. The sheet is cut from the 2H crystal, as r²SCAN+rVV10 relaxes that. Its edges are the free sheet's in HSE06, each moved as spin–orbit coupling moves r²SCAN's. The code is our DFT code, but for the crystal, the spin–orbit shifts and the glass's ε∞, which are VASP's.", "check_against_measurements": {"summary": "This method failed its check, against 20 barriers for holes by photoemission on MoS₂ and WS₂ of one or more layers. A change of insulator was 1.31 eV off (root mean square), where 0.5 was allowed and predicting no change gives 1.28. The values were 1.0 eV off, and the worst, one each of TiO₂ and ZnO, 2.5 eV. Three changes of channel on silica were 0.95 eV off, against 0.57. Six conduction edges by internal photoemission were from 0.4 eV too low to 1.4 eV too high. These figures are from before hydrogen was tethered to the anions in the melt. The channel's gap, which the barrier for electrons subtracts, is unchecked, as are the density, the permittivity and the bonds.", "properties": {}}, "caveats": ["The barriers rest on the dipoles of the film's faces, which the potential and the assumed amount of hydrogen set, and the standard errors leave that out. The potential feels no long-range field, and nothing keeps a film unpolarised. So a stack's barriers are for the film's middle, between faces whose own can differ by 2 eV. An insulator that is grown on a sheet may meet it quite differently, and its screening of the sheet's gap isn't included.", "A stack has a gap if r²SCAN gives it over 0.3 eV at its one k-point. The others are averaged in, and the mean is unsound if they are the majority.", "By our own rule, a cell is partly crystallised if its cations' strongest Bragg peak is over half a perfect crystal's. Glassy ones have 0.15 to 0.4 of it, and some lie between.", "The hybrid's gaps of these glasses can miss those of real films by about 2 eV either way. Silica's is 9.9 eV against a measured 8.9 (Afanas'ev and Stesmans, 2000).", "The quick quench leaves defects in some films, such as molecules of water, or silicon with under four anions."], "against_photoemission": "This very pair wasn't compared. In the check's HfO₂ on multilayer MoS₂, the barrier for holes is 0.19 eV above the median of 2 series of measurements (whose values span 0.2 eV). This design may miss by another amount.", "this_stack": {"electron_barrier_ev": 2.02, "hole_barrier_ev": 2.159, "r2scan_gap_at_one_k_point_ev": 2.14}, "mean_of_all_stacks": {"electron_barrier_ev": 2.226, "hole_barrier_ev": 1.955, "percent_with_a_gap": 100.0}, "partly_crystallised": false, "strongest_bragg_peak_of_the_cations": 0.31, "closest_pair_across_without_hydrogen": {"atoms": "S–O", "angstrom": 3.06}, "hydrogens_on_no_anion": 0, "oxygens_with_two_or_more_hydrogens": 2, "quench_ps": 13.8, "structure_from_learned_potential": {"lattice_angstrom": [[11.0, 0.0, 0.0], [-5.5, 9.526, 0.0], [0.0, 0.0, 24.272]], "sites_fractional": [["Mo", 0.1851, 0.6646, 0.0611], ["S", 0.8539, 0.3302, 0.9977], ["S", 0.8538, 0.3309, 0.1234], ["Mo", 0.3515, 0.9978, 0.0607], ["S", 0.0188, 0.6649, 0.9966], ["S", 0.018, 0.6648, 0.1248], ["Mo", 0.1846, 0.1643, 0.061], ["S", 0.8516, 0.8315, 0.9968], ["S", 0.8518, 0.8312, 0.125], ["Mo", 0.3517, 0.4984, 0.0612], ["S", 0.0186, 0.164, 0.997], ["S", 0.0185, 0.164, 0.1253], ["Mo", 0.5183, 0.8309, 0.061], ["S", 0.1859, 0.4985, 0.9971], ["S", 0.1856, 0.4988, 0.1256], ["Mo", 0.5182, 0.3315, 0.0608], ["S", 0.1851, 0.9983, 0.9969], ["S", 0.185, 0.9978, 0.1248], ["Mo", 0.6846, 0.6652, 0.0608], ["S", 0.3512, 0.3316, 0.9969], ["S", 0.3517, 0.3315, 0.125], ["Mo", 0.8518, 0.9976, 0.0611], ["S", 0.518, 0.6647, 0.9968], ["S", 0.5184, 0.6649, 0.1251], ["Mo", 0.6846, 0.163, 0.0606], ["S", 0.352, 0.8313, 0.997], ["S", 0.3516, 0.8318, 0.125], ["Mo", 0.8517, 0.4984, 0.0606], ["S", 0.5184, 0.1647, 0.9965], ["S", 0.518, 0.1645, 0.1246], ["Mo", 0.0182, 0.8312, 0.0608], ["S", 0.6844, 0.4989, 0.997], ["S", 0.6848, 0.4993, 0.1245], ["Mo", 0.0209, 0.3309, 0.0611], ["S", 0.6849, 0.9966, 0.9968], ["S", 0.685, 0.9977, 0.1251], ["Hf", 0.527, 0.5744, 0.354], ["Hf", 0.1103, 0.903, 0.4209], ["O", 0.3547, 0.2678, 0.5221], ["O", 0.0316, 0.2666, 0.545], ["O", 0.5603, 0.1633, 0.6446], ["B", 0.2604, 0.4351, 0.413], ["O", 0.9115, 0.8809, 0.4192], ["O", 0.8192, 0.013, 0.4793], ["Hf", 0.3553, 0.8896, 0.5034], ["Hf", 0.6971, 0.1563, 0.4716], ["Hf", 0.1215, 0.4754, 0.5256], ["O", 0.0584, 0.486, 0.3524], ["Hf", 0.6164, 0.8962, 0.3556], ["Hf", 0.5202, 0.7337, 0.5716], ["O", 0.0975, 0.1155, 0.3007], ["O", 0.2923, 0.8593, 0.4214], ["O", 0.5737, 0.5993, 0.5243], ["O", 0.8033, 0.4265, 0.3493], ["O", 0.9671, 0.5108, 0.4881], ["Hf", 0.4721, 0.947, 0.6588], ["O", 0.3476, 0.4028, 0.3076], ["O", 0.6318, 0.9048, 0.6324], ["Hf", 0.8663, 0.2784, 0.3425], ["Hf", 0.4654, 0.1788, 0.5748], ["O", 0.5661, 0.3969, 0.854], ["O", 0.6168, 0.3675, 0.5386], ["O", 0.4975, 0.8308, 0.5095], ["O", 0.1458, 0.1078, 0.4247], ["O", 0.277, 0.1258, 0.6138], ["O", 0.9768, 0.8668, 0.7972], ["B", 0.7037, 0.4563, 0.8674], ["O", 0.8328, 0.5568, 0.6027], ["O", 0.6133, 0.76, 0.4114], ["O", 0.7693, 0.9472, 0.7532], ["B", 0.8906, 0.4771, 0.6221], ["O", 0.3877, 0.9612, 0.5849], ["Hf", 0.0834, 0.9564, 0.6337], ["O", 0.1483, 0.3113, 0.379], ["O", 0.0485, 0.2082, 0.7594], ["O", 0.4943, 0.3581, 0.6305], ["O", 0.3649, 0.7182, 0.6321], ["O", 0.6968, 0.3316, 0.4476], ["Hf", 0.6677, 0.2696, 0.7162], ["O", 0.8402, 0.3763, 0.6607], ["O", 0.0859, 0.7871, 0.6119], ["O", 0.2125, 0.4503, 0.4634], ["O", 0.3822, 0.4087, 0.414], ["Hf", 0.341, 0.242, 0.6905], ["O", 0.7264, 0.3628, 0.2249], ["Hf", 0.2839, 0.2179, 0.3576], ["O", 0.2946, 0.4912, 0.5768], ["O", 0.5142, 0.8265, 0.8146], ["O", 0.0324, 0.6988, 0.3906], ["B", 0.4924, 0.708, 0.7881], ["O", 0.8599, 0.6783, 0.4917], ["Hf", 0.8443, 0.5302, 0.4242], ["O", 0.228, 0.994, 0.3521], ["O", 0.9958, 0.2795, 0.282], ["O", 0.9047, 0.1472, 0.6502], ["O", 0.491, 0.5984, 0.8121], ["Hf", 0.9795, 0.0059, 0.749], ["Hf", 0.1548, 0.6863, 0.6671], ["O", 0.5753, 0.0151, 0.4139], ["O", 0.8119, 0.2339, 0.7533], ["O", 0.1553, 0.5053, 0.6966], ["O", 0.2102, 0.6904, 0.5287], ["O", 0.7345, 0.4521, 0.7562], ["O", 0.1615, 0.0544, 0.7077], ["Hf", 0.5162, 0.3554, 0.4636], ["O", 0.4132, 0.8637, 0.3308], ["O", 0.6607, 0.5436, 0.4213], ["O", 0.8993, 0.886, 0.6755], ["Hf", 0.2045, 0.2597, 0.5709], ["O", 0.4312, 0.2039, 0.4079], ["O", 0.7136, 0.6627, 0.7428], ["O", 0.0786, 0.6789, 0.8263], ["O", 0.6855, 0.1132, 0.8644], ["O", 0.3936, 0.4297, 0.7251], ["O", 0.0243, 0.5255, 0.5995], ["O", 0.5631, 0.6276, 0.6375], ["O", 0.7997, 0.5909, 0.8524], ["O", 0.6326, 0.5188, 0.3072], ["O", 0.0084, 0.6555, 0.7179], ["O", 0.5626, 0.7352, 0.3069], ["Hf", 0.684, 0.7918, 0.6936], ["O", 0.2355, 0.6369, 0.2796], ["Hf", 0.0179, 0.6853, 0.5377], ["Hf", 0.5569, 0.47, 0.7803], ["O", 0.3128, 0.5695, 0.3781], ["Hf", 0.8896, 0.6618, 0.7783], ["O", 0.0327, 0.0476, 0.5746], ["O", 0.2897, 0.8679, 0.6962], ["O", 0.5565, 0.049, 0.7341], ["O", 0.4334, 0.1986, 0.3048], ["O", 0.6527, 0.1644, 0.3229], ["O", 0.7414, 0.84, 0.5565], ["O", 0.1458, 0.8798, 0.5018], ["O", 0.4823, 0.2592, 0.7452], ["Hf", 0.8424, 0.0607, 0.5753], ["Hf", 0.7448, 0.7785, 0.4747], ["Hf", 0.637, 0.347, 0.2949], ["O", 0.8814, 0.2426, 0.4229], ["O", 0.8244, 0.0472, 0.3509], ["Hf", 0.6362, 0.5194, 0.587], ["Hf", 0.3372, 0.5274, 0.6671], ["O", 0.7505, 0.3749, 0.8935], ["O", 0.7354, 0.1491, 0.5502], ["Hf", 0.1815, 0.4337, 0.3059], ["Hf", 0.9818, 0.2941, 0.7052], ["Hf", 0.6584, 0.0209, 0.795], ["O", 0.488, 0.108, 0.4987], ["Hf", 0.2153, 0.6926, 0.3637], ["O", 0.2092, 0.3089, 0.6527], ["O", 0.4844, 0.7121, 0.7283], ["Hf", 0.4412, 0.0495, 0.3594], ["Hf", 0.9547, 0.0945, 0.4171], ["H", 0.0382, 0.1568, 0.2881], ["H", 0.329, 0.7041, 0.267], ["H", 0.0725, 0.0294, 0.2818], ["H", 0.7475, 0.2995, 0.2057], ["H", 0.7067, 0.2054, 0.8777], ["H", 0.0882, 0.7186, 0.8626], ["H", 0.85, 0.4287, 0.9], ["H", 0.1663, 0.7372, 0.8074]]}, "structure_after_r2scan": {"lattice_angstrom": [[11.0, 0.0, 0.0], [-5.5, 9.526, 0.0], [0.0, 0.0, 24.272]], "sites_fractional": [["Mo", 0.2277, 0.6866, 0.0624], ["S", 0.896, 0.3535, 0.9982], ["S", 0.8955, 0.3533, 0.1255], ["Mo", 0.3944, 0.0199, 0.0621], ["S", 0.0612, 0.687, 0.9977], ["S", 0.0607, 0.6866, 0.1265], ["Mo", 0.2283, 0.1869, 0.0624], ["S", 0.8944, 0.854, 0.9979], ["S", 0.895, 0.8542, 0.1267], ["Mo", 0.3952, 0.5205, 0.0626], ["S", 0.0618, 0.1869, 0.9979], ["S", 0.0618, 0.1867, 0.127], ["Mo", 0.5611, 0.8534, 0.0623], ["S", 0.2287, 0.5203, 0.9981], ["S", 0.2285, 0.5204, 0.1271], ["Mo", 0.5614, 0.3537, 0.0622], ["S", 0.2278, 0.0203, 0.9978], ["S", 0.2279, 0.0199, 0.1266], ["Mo", 0.7277, 0.6878, 0.0625], ["S", 0.3947, 0.3539, 0.998], ["S", 0.3952, 0.3535, 0.1269], ["Mo", 0.8948, 0.0207, 0.0624], ["S", 0.5612, 0.6868, 0.9978], ["S", 0.5613, 0.6874, 0.127], ["Mo", 0.7274, 0.1862, 0.0618], ["S", 0.3943, 0.853, 0.9978], ["S", 0.3944, 0.8534, 0.1266], ["Mo", 0.8941, 0.5205, 0.0621], ["S", 0.5607, 0.1865, 0.9976], ["S", 0.5605, 0.186, 0.1262], ["Mo", 0.0611, 0.8537, 0.0622], ["S", 0.7272, 0.5218, 0.9983], ["S", 0.7278, 0.5214, 0.1265], ["Mo", 0.0626, 0.3535, 0.0624], ["S", 0.7278, 0.0196, 0.9978], ["S", 0.7277, 0.0205, 0.1266], ["Hf", 0.5202, 0.5753, 0.3513], ["Hf", 0.1013, 0.9014, 0.4209], ["O", 0.3411, 0.2612, 0.5218], ["O", 0.0241, 0.2608, 0.5413], ["O", 0.5469, 0.1547, 0.6427], ["B", 0.2532, 0.4381, 0.411], ["O", 0.9012, 0.8754, 0.4191], ["O", 0.8095, 0.9991, 0.4825], ["Hf", 0.3451, 0.8823, 0.5029], ["Hf", 0.684, 0.1584, 0.4725], ["Hf", 0.1089, 0.4682, 0.5237], ["O", 0.0487, 0.4833, 0.3522], ["Hf", 0.6074, 0.8965, 0.3549], ["Hf", 0.4927, 0.709, 0.5688], ["O", 0.0934, 0.115, 0.3006], ["O", 0.2826, 0.8577, 0.4212], ["O", 0.5519, 0.5758, 0.5212], ["O", 0.7931, 0.4208, 0.3504], ["O", 0.9587, 0.507, 0.4862], ["Hf", 0.4575, 0.9375, 0.6566], ["O", 0.3402, 0.4049, 0.3065], ["O", 0.6184, 0.8949, 0.6296], ["Hf", 0.8592, 0.2741, 0.3433], ["Hf", 0.4493, 0.1708, 0.5741], ["O", 0.5392, 0.3628, 0.8529], ["O", 0.603, 0.3589, 0.5394], ["O", 0.486, 0.8219, 0.5092], ["O", 0.1347, 0.106, 0.4248], ["O", 0.2618, 0.1175, 0.6135], ["O", 0.9571, 0.856, 0.7963], ["B", 0.6773, 0.4367, 0.8651], ["O", 0.8186, 0.5451, 0.6023], ["O", 0.6017, 0.7586, 0.4099], ["O", 0.7531, 0.9367, 0.7517], ["B", 0.878, 0.4669, 0.6208], ["O", 0.3717, 0.9532, 0.5837], ["Hf", 0.0703, 0.9482, 0.6339], ["O", 0.1427, 0.3141, 0.3779], ["O", 0.033, 0.1992, 0.7579], ["O", 0.4803, 0.3501, 0.6304], ["O", 0.3501, 0.7094, 0.6325], ["O", 0.6853, 0.3346, 0.4491], ["Hf", 0.6537, 0.259, 0.7141], ["O", 0.8287, 0.3665, 0.6596], ["O", 0.0675, 0.7761, 0.6122], ["O", 0.2064, 0.4557, 0.4614], ["O", 0.3755, 0.4126, 0.413], ["Hf", 0.3271, 0.2334, 0.6905], ["O", 0.7391, 0.3622, 0.2285], ["Hf", 0.2765, 0.2187, 0.3581], ["O", 0.2858, 0.4873, 0.5759], ["O", 0.5004, 0.817, 0.8136], ["O", 0.0227, 0.698, 0.3898], ["B", 0.4797, 0.6982, 0.7878], ["O", 0.8487, 0.6714, 0.4923], ["Hf", 0.8352, 0.5293, 0.4234], ["O", 0.2219, 0.9958, 0.3528], ["O", 0.9879, 0.2763, 0.2824], ["O", 0.892, 0.1375, 0.6486], ["O", 0.4794, 0.5889, 0.8121], ["Hf", 0.9637, 0.9976, 0.748], ["Hf", 0.141, 0.6779, 0.6667], ["O", 0.5683, 0.0141, 0.415], ["O", 0.7963, 0.222, 0.7513], ["O", 0.1411, 0.4968, 0.6965], ["O", 0.2, 0.6844, 0.5291], ["O", 0.7216, 0.443, 0.7523], ["O", 0.1459, 0.0467, 0.7075], ["Hf", 0.5062, 0.3622, 0.465], ["O", 0.4048, 0.8645, 0.3314], ["O", 0.6557, 0.5507, 0.4202], ["O", 0.884, 0.8764, 0.6743], ["Hf", 0.1893, 0.2505, 0.5707], ["O", 0.4226, 0.2061, 0.4097], ["O", 0.6976, 0.6518, 0.7394], ["O", 0.0374, 0.6547, 0.836], ["O", 0.6736, 0.1065, 0.8623], ["O", 0.3806, 0.4199, 0.7259], ["O", 0.012, 0.5167, 0.5983], ["O", 0.5462, 0.6171, 0.6363], ["O", 0.7529, 0.5721, 0.8456], ["O", 0.6259, 0.516, 0.3061], ["O", 1.0, 0.6492, 0.7204], ["O", 0.5578, 0.7375, 0.3051], ["Hf", 0.6691, 0.7829, 0.6916], ["O", 0.2222, 0.6379, 0.279], ["Hf", 0.0077, 0.6795, 0.5372], ["Hf", 0.5447, 0.4593, 0.7811], ["O", 0.3046, 0.5713, 0.376], ["Hf", 0.8703, 0.6528, 0.776], ["O", 0.0156, 0.0378, 0.5757], ["O", 0.2741, 0.8639, 0.6926], ["O", 0.5413, 0.0367, 0.7319], ["O", 0.4292, 0.2021, 0.3064], ["O", 0.6442, 0.1607, 0.3241], ["O", 0.7193, 0.8135, 0.556], ["O", 0.1345, 0.8733, 0.5015], ["O", 0.4697, 0.2497, 0.7436], ["Hf", 0.8178, 0.0371, 0.5753], ["Hf", 0.7304, 0.7665, 0.4728], ["Hf", 0.633, 0.3453, 0.2942], ["O", 0.8698, 0.2372, 0.4245], ["O", 0.8178, 0.0456, 0.3527], ["Hf", 0.6235, 0.5116, 0.5871], ["Hf", 0.3238, 0.5191, 0.6685], ["O", 0.7443, 0.3735, 0.8912], ["O", 0.7251, 0.1398, 0.5496], ["Hf", 0.173, 0.4337, 0.3045], ["Hf", 0.9677, 0.2849, 0.7033], ["Hf", 0.6432, 0.0112, 0.7932], ["O", 0.4768, 0.1004, 0.4988], ["Hf", 0.2052, 0.6915, 0.3629], ["O", 0.1963, 0.3025, 0.6523], ["O", 0.4704, 0.7016, 0.7279], ["Hf", 0.4346, 0.0515, 0.3606], ["Hf", 0.9418, 0.0881, 0.4205], ["H", 0.0315, 0.1536, 0.2885], ["H", 0.3149, 0.707, 0.266], ["H", 0.0671, 0.0257, 0.284], ["H", 0.7752, 0.3149, 0.2065], ["H", 0.6973, 0.199, 0.876], ["H", 0.0473, 0.7109, 0.8682], ["H", 0.8441, 0.4354, 0.8934], ["H", 0.1297, 0.6958, 0.8198]]}, "definitions": "The barrier for holes is the channel's valence edge less the insulator's, and that for electrons is the insulator's conduction edge less the channel's. By our own rule, the glass's valence edge passes over one filled level for every 20 anions, which in oxides usually puts it 0.2 to 0.7 eV under the highest, and with nitrogen can put it further. Its conduction edge passes over up to as many empty levels that are spread over fewer than ten atoms.", "run_times": ["r²SCAN and HSE06 on the channel in our DFT code, 2 runs (3 to 12 atoms): 8 to 30 s each on 16 vCPUs (AMD EPYC, Intel Xeon).", "melt, quench and vibrations of the glass with PET-MAD, 6 runs (103 atoms): 1,745 to 2,161 s each on 4 vCPUs (AMD EPYC).", "r²SCAN relaxation of the glass in our DFT code, 6 runs (103 atoms): 133 to 695 s each on 16 vCPUs (AMD EPYC, Intel Xeon).", "levels of the glass in our DFT code, once with HSE06 and twice with dielectric-dependent PBE0, 6 runs (103 atoms): 471 to 980 s each on 16 vCPUs (AMD EPYC).", "melt and quench of the film with PET-MAD, 16 runs (124 atoms): 748 to 2,413 s each on 4 vCPUs (AMD EPYC, Intel Xeon).", "relaxation of the sheet on the film with PET-MAD and D3, 16 runs (160 atoms): 231 to 644 s each on 4 vCPUs (AMD EPYC, Intel Xeon).", "r²SCAN+rVV10 relaxation of the stack in our DFT code, 15 runs (160 atoms): 90 to 228 s each on 16 vCPUs (AMD EPYC, Intel Xeon).", "r²SCAN+rVV10 relaxation of the stack in our DFT code, with no result as it stopped with an error, 2 runs: 203 s each on 16 vCPUs (Intel Xeon)."]}